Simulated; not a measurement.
{"formula": "Ho2O2(CN2)", "space_group": "P-3m1", "property": "band gap under pressure", "method": {"name": "r²SCAN, from cells of slightly less and more volume with the shape and atoms relaxed, at 0 K", "program": "our DFT code", "known_error": "In our tests of r²SCAN on nine mostly stiff crystals without moments, the gap's dE/d ln V was on average 1.0 eV from the measured one and its dE/dP 7 meV per GPa, though a soft crystal's error per GPa can be many times that; none of those tests used our PAW files with 4f in the core."}, "notes": ["With 4f held in the core, the band edges are those of the other electrons, and the real crystal may have a 4f level between them.", "The remaining notes are on the crystal's structure and ground state.", "Ho is calculated as trivalent, with its 4f electrons held in the core, so their moment and levels are left out. Its PAW file is pslibrary's, regenerated with an added f projector that was set by agreement with VASP.", "The gap in r²SCAN is usually too narrow, but the 4f levels that are left out, above all Pr's and Tb's, can really lie inside a wide gap, and make the real one narrower still."], "structure": {"cell": {"a": 3.679, "c": 8.131}, "sites": [["Ho", "2d", "1/3", "2/3", 0.3233], ["C", "1a", 0, 0, 0], ["O", "2d", "1/3", "2/3", 0.6026], ["N", "2c", 0, 0, 0.1509]], "relaxed_in": "r²SCAN", "starting_structure": "a calculated one from the Materials Project"}, "values": {"gap_slope_with_pressure_meV_per_GPa": 13.3, "gap_slope_with_log_volume_eV": -1.82, "least_direct_gap_slope_with_log_volume_eV": -2.03, "hydrostatic_bulk_modulus_GPa": 137}, "ground_state": {"method": "r²SCAN", "program": "our DFT code", "energy_above_hull_meV_per_atom": 0, "band_gap_eV": 4.37, "magnetic_order_without_4f_moments": "none"}, "notes_on_the_results": {"notes": ["With 2% less and more volume (steps of 0.02 in ln V), and the shape and atoms relaxed, the pressure changes by +2.87 and −2.62 GPa, which is a bulk modulus of 137 GPa. Each 1% of volume changes a by 0.37% and c by 0.25%.", "The r²SCAN gap changes by +36 meV when squeezed and by −37 meV when stretched, so dE/d ln V is −1.82 eV and dE/dP is 13.3 meV per GPa.", "The least direct gap changes by +40 meV when squeezed and by −41 meV when stretched, so its dE/d ln V is −2.03 eV and its dE/dP is 14.8 meV per GPa.", "The remaining notes are on the crystal's structure and ground state.", "An estimate puts this formula's other structure higher. It rests on a stored DFT result in VASP's r²SCAN, shifted by a fit to the scale of our DFT code's r²SCAN. Only the shift depends on a structure that a learned potential relaxed."]}, "run_times": {"this_property": ["Our DFT code, r²SCAN relaxation in a fixed cell, 5 runs (7 atoms, 500 k-points): from 11 s (3 steps) to 18 s (4 steps) on 4 vCPUs (AMD EPYC), summing to 72 s.", "Our DFT code, r²SCAN single point with band energies, 3 runs (7 atoms, bands at 52 k-points): from 7 s (144 k-points) to 7 s (108 k-points) on 4 vCPUs (AMD EPYC), summing to 21 s.", "Together these used 6.2 vCPU-minutes."]}}